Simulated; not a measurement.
{"formula": "Ca2Pt2Ga", "space_group": "Immm", "property": "relaxed structure and formation energy", "method": {"name": "r²SCAN", "program": "our DFT code", "known_error": "On alloys and other crystals with few anions or none in our tests, it missed measured formation enthalpies by 0.05 eV per atom and volumes by 1.5% on average. Its competing phases and elements may have used any of our builds. Put on one zero, their energies agreed within 0.13 meV per atom in nine of ten, but about one magnetic run in fifty ended in another state."}, "notes": ["A learned potential took the relaxation's first steps, and DFT finished it. No distortion of lower symmetry was looked for, except any that an order of spins or orbitals brings, so the crystal may be unstable against one.", "The values with spin–orbit coupling rest on a further run, with no atom moved. All the others leave it out. In our tests on six compounds, our DFT code and VASP differed by 0.01 eV per atom on average in the coupling's effect on the formation energy.", "The hull is built from a list of measured and predicted phases of these elements, in the same method. Most of those were relaxed by a learned potential and then loosely by DFT, which in a few left the potential's cell as it was.", "In our tests the cohesive energies of 22 transition metals missed by 0.4 eV per atom on average, and a compound carries its elements' errors in proportion.", "The states at the Fermi level are averaged over about 0.1 eV.", "The formation energy is relative to fcc Ca, fcc Pt and α-Ga."], "structure": {"cell": {"a": 4.192, "b": 5.671, "c": 8.882}, "sites": [["Ca", "4i", 0, 0, 0.3046], ["Pt", "4g", 0, 0.2547, 0], ["Ga", "2b", 0, 0.5, 0.5]], "relaxed_in": "r²SCAN", "before_relaxation": {"source": "a calculated one from the Alexandria database", "space_group": "Immm", "cell": {"a": 4.202, "b": 5.718, "c": 8.992}, "sites": [["Ca", "4i", 0, 0, 0.3041], ["Pt", "4g", 0, 0.2555, 0], ["Ga", "2b", 0, 0.5, 0.5]]}}, "values": {"formation_energy_eV_per_atom": -1.028, "energy_above_hull_meV_per_atom": 25, "cohesive_energy_eV_per_atom": 4.7, "band_gap_eV": 0.0, "states_at_fermi_level_per_eV_per_atom": 0.4, "unenhanced_sommerfeld_coefficient_mJ_per_K2_per_mol_of_atoms": 0.93, "density_g_per_cm3": 8.49, "volume_Å3_per_atom": 21.12, "magnetic_order": "none", "formation_energy_with_spin_orbit_eV_per_atom": -1.003, "band_gap_with_spin_orbit_eV": 0.0, "states_at_fermi_level_with_spin_orbit_per_eV_per_atom": 0.37, "dimensions_of_bonding": 3, "is_polar": false, "nearest_neighbours_Å": {"Pt–Ga": 2.55, "Ca–Pt": 3.06}, "neighbours": {"Ca": "6 Pt (4 at 3.06 and 2 at 3.07 Å), 4 Ga (2 at 3.32 and 2 at 3.42 Å) and 5 Ca (1 at 3.47 and 4 at 3.66 Å)", "Pt": "2 Ga at 2.55 Å, 2 Pt at 2.78 and 2.89 Å and 6 Ca (4 at 3.06 and 2 at 3.07 Å)", "Ga": "4 Pt at 2.55 Å and 8 Ca (4 at 3.32 and 4 at 3.42 Å) [icosahedron]"}, "lowest_mixture_of_other_formulas": [{"formula": "Ca3Pt3Ga", "space_group": "Cmcm", "share_of_atoms": 0.7, "formation_energy_eV_per_atom": -0.996, "structure_is_from": "Alexandria"}, {"formula": "CaPtGa", "space_group": "Pnma", "share_of_atoms": 0.3, "formation_energy_eV_per_atom": -0.989, "structure_is_from": "the Materials Project"}], "energy_above_that_mixture_meV_per_atom": -34}, "notes_on_the_results": {"notes": ["The crystal lies 25 meV per atom above another structure of this formula, one from the Materials Project in space group C2/c. That structure has a formation energy of −1.052 eV per atom and 21.1 Å³ per atom, and is listed with 10 atoms in its primitive cell. On its own mesh of k-points, that structure's gap is zero in r²SCAN. The Materials Project or the COD lists a sample in that space group.", "No lower state came from starting with parallel spins."]}, "run_times": {"relaxation_and_ground_state": ["The learned potential PET-MAD, first guess at the structure, which DFT may not use (5 atoms): 12 s on 4 vCPUs (AMD EPYC).", "Our DFT code, r²SCAN single point, 5 runs (5 atoms): from 6 s (288 k-points, light settings) to 12 s (864 k-points) on 4 vCPUs, summing to 46 s.", "Our DFT code, r²SCAN relaxation (5 atoms, 432 k-points, 4 steps): 12 s on 4 vCPUs (Intel Xeon).", "Our DFT code, r²SCAN single point with band energies (5 atoms, 576 k-points, bands at 331 k-points): 24 s on 4 vCPUs (Intel Xeon).", "Our DFT code, r²SCAN single point with density of states (5 atoms, 192 k-points, 1,536-point k-mesh for the density of states): 14 s on 4 vCPUs (Intel Xeon).", "Our DFT code, r²SCAN+SOC single point with density of states (5 atoms, 192 k-points, 1,536-point k-mesh for the density of states): 14 s on 16 vCPUs (AMD EPYC).", "Together these used 11 vCPU-minutes."]}}